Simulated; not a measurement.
{"formula": "GeV2O4F2", "space_group": "Pnma", "property": "magnetic ground state among collinear orders", "method": {"name": "r²SCAN+U (U = 1 eV on V)", "program": "dft", "known_error": "On oxides and halides with a U in our tests, it told rightly whether a magnet has a net moment or is an antiferromagnet in 158 of 184, missed measured ordered moments by 0.3 μB on average, and gave an order to 10 of 11 that really have none. Its competing phases and elements may have used one too. Put on one zero, their energies agreed within 0.13 meV per atom in nine of ten, but about one magnetic run in fifty ended in another state."}, "notes": ["The moments are spins alone, and a site's is that within a sphere whose radius is about 0.4 of its atom's shortest bond.", "In our tests on oxides, the gap in r²SCAN with a U missed measured ones by 0.5 eV on average, and was about as often too wide as too narrow."], "caution": "Some of these results are doubtful; see the notes after them.", "structure": {"cell": {"a": 9.4, "b": 8.972, "c": 4.9}, "sites": [["Ge", "4c", 0.058, 0.25, 0.102], ["V", "8d", 0.1302, 0.5849, 0.4106], ["O", "4c", 0.2418, 0.25, 0.0528], ["O", "4c", 0.4662, 0.25, 0.7136], ["O", "8d", 0.0048, 0.0909, 0.2871], ["F", "8d", 0.2523, 0.5633, 0.0891]], "relaxed_in": "r²SCAN+U (U = 1 eV on V)", "starting_structure": "a measured one from the Crystallography Open Database"}, "values": {"magnetic_order": "antiferromagnetic", "kind_of_order_is_decided_in_this_method": true, "net_moment_μB_per_formula_unit": 0.0, "site_moments_μB": {"V": [1.5, -1.5]}, "list_of_orders": [{"order": "the ground state's order (spins opposed in all of the V–V pairs at 3.00 Å, all at 3.03 Å and none at 3.64 Å)", "energy_meV_per_magnetic_atom": -22}, {"order": "spins opposed in all of the V–V pairs at 3.00 Å, all at 3.03 Å and half at 3.64 Å", "energy_meV_per_magnetic_atom": -20}, {"order": "spins opposed in all of the V–V pairs at 3.00 Å, all at 3.03 Å and all at 3.64 Å", "energy_meV_per_magnetic_atom": -18.6}, {"order": "spins opposed in all of the V–V pairs at 3.00 Å, half at 3.03 Å and half at 3.64 Å", "energy_meV_per_magnetic_atom": -17.8}, {"order": "parallel spins", "energy_meV_per_magnetic_atom": 0}]}, "ground_state": {"method": "r²SCAN+U", "program": "dft", "energy_above_hull_meV_per_atom": 0}, "notes_on_the_results": {"notes": ["By their coarse meshes of k-points, the list's energies can be several meV off.", "Spins are opposed in all of the V–V pairs at 2.96 Å and in all at 3.01 Å.", "This is the lowest state found from 36 collinear starts. The list's distances and energies, per V, are from rougher runs with fewer k-points, on the structure relaxed from parallel spins. With the two compared states relaxed and with the full k-points, this state lies 27 meV per V below parallel spins. The list leaves out further states, from −17.1 up.", "The electrons with a U may settle in several states, and this is the lowest that a search found in this cell."]}}